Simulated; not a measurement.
{"material": "amorphous Ge₂₈S₅₂Se₂₀", "nominal_atomic_percent": {"Ge": 28.0, "S": 52.0, "Se": 20.0}, "how_its_cells_were_made": "A learned potential (a NEP) cooled 6 melts of about 100 atoms (starting temperature 1200 K) at 0.7 K/ps, under 0.3 GPa, and another, PET-MAD, annealed them. VASP, in r²SCAN+rVV10 without spin, then relaxed each glass's atoms and volume at 0 K. The melts were cooled under a load, which was chosen to bring six trial glasses near their measured densities. So fast a quench leaves more disorder than a real glass has, and the composition may really crystallise or unmix.", "cell": "Number 5 of 6. One cell's values scatter about the glass's.", "atoms_in_the_cell": {"Ge": 28, "S": 52, "Se": 20}, "structure": {"method": "A learned potential's quench, last relaxed in r²SCAN+rVV10 by our DFT code.", "cubic_cell_side_angstrom": 14.183, "positions_angstrom": {"Ge": [[14.04, 14.08, 5.07], [1.88, 8.04, 7.38], [12.37, 8.47, 0.98], [5.21, 4.73, 0.29], [2.5, 13.16, 0.41], [11.97, 6.22, 2.76], [0.37, 2.37, 0.21], [8.73, 7.53, 7.94], [8.52, 1.01, 3.71], [13.27, 2.87, 2.88], [6.59, 8.74, 10.21], [7.69, 1.19, 11.71], [11.83, 10.85, 13.51], [9.81, 13.29, 0.98], [8.23, 2.14, 6.37], [9.73, 10.55, 8.85], [5.71, 7.93, 13.58], [0.68, 10.93, 6.15], [3.19, 13.26, 10.92], [4.18, 10.25, 1.73], [5.65, 13.99, 9.26], [13.12, 3.28, 10.19], [8.76, 6.9, 4.39], [1.39, 13.84, 8.09], [7.04, 12.25, 3.11], [8.28, 10.14, 5.66], [5.62, 7.21, 2.68], [8.16, 3.78, 13.02]], "S": [[4.35, 8.59, 10.07], [9.75, 5.93, 2.63], [8.39, 3.14, 4.36], [13.76, 9.82, 14.07], [13.41, 10.18, 7.68], [1.07, 13.23, 10.22], [9.08, 9.04, 3.89], [5.23, 5.98, 12.62], [9.37, 3.08, 8.04], [1.3, 6.04, 6.55], [0.88, 3.91, 12.78], [4.48, 8.95, 3.53], [6.07, 11.36, 1.29], [4.63, 12.05, 9.71], [10.44, 9.35, 0.23], [6.51, 0.23, 3.18], [9.5, 2.01, 12.73], [4.15, 5.68, 2.0], [1.22, 2.87, 2.2], [7.36, 6.72, 9.52], [1.28, 4.84, 8.22], [1.0, 2.82, 11.04], [12.85, 4.69, 4.13], [1.7, 2.28, 6.06], [6.56, 11.46, 5.13], [3.79, 3.12, 13.79], [12.46, 1.18, 4.15], [9.1, 0.18, 5.72], [12.24, 10.82, 11.25], [13.53, 14.02, 7.26], [12.56, 8.32, 3.22], [9.97, 11.19, 6.7], [1.93, 0.72, 4.77], [7.09, 7.74, 1.13], [12.59, 6.27, 0.62], [7.2, 3.93, 0.88], [11.04, 11.98, 10.06], [11.92, 12.82, 0.42], [10.43, 8.47, 9.07], [3.39, 12.13, 12.83], [6.99, 9.22, 12.34], [4.87, 1.43, 0.04], [11.74, 1.49, 10.02], [2.42, 1.65, 7.93], [9.2, 5.72, 12.69], [1.78, 9.13, 5.43], [2.31, 11.51, 2.01], [5.5, 0.05, 7.05], [6.66, 3.17, 11.49], [7.16, 8.72, 6.91], [6.64, 6.19, 4.38], [9.68, 1.18, 1.81]], "Se": [[10.24, 5.32, 10.81], [12.27, 2.75, 0.74], [2.55, 12.12, 6.93], [4.23, 1.19, 10.6], [7.98, 0.13, 9.61], [12.39, 4.9, 11.75], [8.82, 12.61, 13.11], [3.87, 0.38, 1.68], [11.2, 1.76, 7.92], [7.53, 10.89, 9.62], [0.67, 9.2, 9.04], [6.74, 13.63, 13.06], [3.95, 7.27, 8.33], [5.89, 2.2, 6.91], [9.37, 11.96, 2.88], [13.68, 11.87, 4.31], [13.41, 3.88, 7.92], [9.69, 6.02, 6.39], [0.69, 0.15, 13.54], [3.62, 8.91, 14.06]]}}, "density": {"method": "The volume that VASP's r²SCAN+rVV10 gave after the learned potential's quench.", "known_error": "It was about 4% under the measured density in 32 chalcogenide glasses and films.", "g_per_cm3": 3.07}, "thermal_conductivity": {"method": "Calculated by the harmonic theory of Allen and Feldman, in r²SCAN+rVV10 without spin, by our plane-wave PAW DFT code. That relaxed the cell's atoms again at its volume, to 0.003 eV/Å, and found its force constants by perturbation theory, at 300 eV and Γ. They were interpolated to 4×4×4 wavevectors, with the long-ranged forces of the Born charges. A mode's diffusivity sums its couplings to the others by the heat flux, and we gave that sum's delta function a Gaussian's standard deviation of 0.56 meV, which is four spacings of the lower half of the modes. The modes have Bose–Einstein statistics, and the structure is frozen at every temperature. Anharmonicity, the long free paths of sound waves, any electrons' heat and a film's interfaces are left out.", "known_error": "It usually reads low, and it failed its check on changes. For about 35 chalcogenide glasses and films at room temperature, it gave a median of about 0.75 of the measured value, and 0.6 to 1.15 for eight in ten. Most bulk selenides read about 0.7, as did Ge₂Sb₂Te₅, the best-measured film, while one laboratory's films and two Te-rich glasses mostly read high. It followed the changes among bulk Ge–Ga–Se glasses, but among like tellurides it did worse than assuming none. Other temperatures are unchecked, and many such glasses soften or crystallise below 600 K.", "at_300_k_w_per_m_k": 0.186, "along_x_y_and_z_at_300_k_w_per_m_k": [0.14, 0.2, 0.219], "by_temperature_w_per_m_k": {"100 K": 0.155, "150 K": 0.17, "200 K": 0.179, "250 K": 0.184, "300 K": 0.186, "400 K": 0.19, "500 K": 0.191, "600 K": 0.192}}, "dielectric_response": {"method": "Perturbation theory in r²SCAN+rVV10 by our DFT code, on one shifted k-point, with the ions' part from the harmonic modes at Γ. One soft mode can dominate that part in a cell.", "known_error": "These weren't checked against measurements, and defect levels in a quenched cell's gap can inflate them. In 99 chalcogenide cells the electronic constant was a median 6% above that of a method in VASP, and the static one 9%.", "electronic_dielectric_constant": 4.94, "static_dielectric_constant": 6.63, "mean_born_charges_e": {"Ge": 2.48, "S": -1.1, "Se": -0.62}}, "run_times": ["r²SCAN+rVV10 relaxation, perturbation theory with a field and Allen–Feldman sums in our DFT code (100 atoms): 646 s on 16 vCPUs (AMD EPYC)."]}